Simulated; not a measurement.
{"material": "amorphous Si₀.₉Al₀.₁O₁.₄₂N₀.₃₅ on Si₃Ge", "family": "amorphous insulators on silicon, germanium and other cubic channels", "design": {"channel": "Si3Ge", "host": "Si", "guest": "Al", "share": 0.1, "nitrogen": 0.2}, "what": "one periodic stack of amorphous Si₀.₉Al₀.₁O₁.₄₂N₀.₃₅ and Si₃Ge(001), with two interfaces", "formula": "Al5Ge24N21O82Si109", "method": "A stack is periodic, with two abrupt interfaces on Si₃Ge(001), and has no native oxide, interlayer, hydrogen or fixed charge. The insulator has just enough extra anions to take the electrons of the faces' cut bonds. The channel is an unstrained, ordered cell of eight atoms, and not a random alloy. The insulator was melted and quenched between the faces by the learned potential PET-MAD, with every mass set to 25 u, under restraints that keep the channel whole, its back bonds free of anions, the anions apart and the film unpolarised. Then r²SCAN relaxed it for up to about eight steps at one k-point, with the channel's inner planes held, and lined up the two sides by the potentials at their atoms. The insulator's edges are medians over 6 cells of the glass alone, which PET-MAD quenched and r²SCAN relaxed. They are from PBE0 with 1/ε∞ of exact exchange, in one snapshot of PET-MAD's zero-point and 300 K vibrations. The channel's edges are HSE06's at r²SCAN's lattice, with the valence edge raised as spin–orbit coupling raises r²SCAN's. The code is our DFT code, but for the channel's lattice and spin–orbit shift and the glass's ε∞, which are VASP's.", "check_against_measurements": {"summary": "This method failed its check, against internal photoemission from one group on 12 channels and photoemission from seven groups on silicon. Between channels, a change in the insulator's conduction edge over the channel's valence edge was 0.68 eV off (root mean square), where 0.5 was allowed and predicting no change gives 0.70. A change of insulator was 0.69 eV off for electrons, against 0.64, and 0.87 for holes, against 0.92. Without silica, both were about twice as far off as predicting no change. Against internal photoemission, the conduction edges of insulators other than silica lay 0.5 eV too low on silicon, on average, and 0.5 eV too high on germanium. Barriers for holes were 0.7 eV too high on average, and Al₂O₃'s and HfO₂'s on silicon 0.9 to 2.3 eV too high. Nine of the alloy channels weren't compared, SiGe among them. The channel's gap, which the barrier for electrons subtracts, is unchecked, as are the density, the permittivity and the bonds.", "properties": {}}, "caveats": ["The potential feels no long-range field, and it sets where the ions near the interface end up, and so the interface's dipole. Melting eight pairs again in r²SCAN moved their mean barriers by up to 0.7 eV, and the standard errors leave that out.", "A stack has a gap if r²SCAN gives it over 0.3 eV at its one k-point. The others are averaged in, and the mean is unsound if they are the majority.", "By our own rule, a cell is partly crystallised if its cations' strongest Bragg peak is over half a perfect crystal's. Glassy ones have 0.15 to 0.4 of it, and some lie between.", "The hybrid's gaps of these glasses can miss those of real films by about 2 eV either way. Silica's is 9.9 eV against a measured 8.9 (Afanas'ev and Stesmans, 2000)."], "against_photoemission": "This very pair wasn't compared. In the check's SiO₂ on Si, the insulator's conduction edge over the channel's valence edge is 0.11 eV below the median of 3 series of measurements (whose values span 0.2 eV), and the barrier for holes is 1.13 eV above the median of 5 series of measurements (whose values span 0.5 eV). Nitrogen moves the valence edge, and this design may miss by another amount.", "this_stack": {"electron_barrier_ev": null, "hole_barrier_ev": null, "r2scan_gap_at_one_k_point_ev": 0.073}, "mean_of_all_stacks": {"electron_barrier_ev": null, "hole_barrier_ev": null, "percent_with_a_gap": 40.0}, "partly_crystallised": false, "strongest_bragg_peak_of_the_cations": 0.211, "mean_atom_of_the_channel_faces": {"bonds_to_insulator_anions": 1.875, "bonds_to_insulator_cations": 0.062, "bonds_along_the_face": 0.0, "share_with_under_four_bonds": 0.188}, "largest_force_left_ev_angstrom": 0.069, "quench_ps": 13.8, "structure_from_learned_potential": {"lattice_angstrom": [[10.99, 0.0, 0.0], [0.0, 10.99, 0.0], [0.0, 0.0, 34.069]], "sites_fractional": [["Si", 0.9661, 0.9529, 0.3978], ["Si", 0.2858, 0.2959, 0.4064], ["Si", 0.9697, 0.4401, 0.4152], ["Si", 0.3006, 0.7377, 0.3982], ["Si", 0.5629, 0.0475, 0.4167], ["Si", 0.7634, 0.2462, 0.3981], ["Si", 0.4959, 0.4848, 0.3903], ["Si", 0.7579, 0.7783, 0.4134], ["Ge", 0.1206, 0.3688, 0.3669], ["Si", 0.3922, 0.1324, 0.3738], ["Ge", 0.1438, 0.8678, 0.3681], ["Si", 0.3853, 0.6173, 0.3513], ["Ge", 0.637, 0.365, 0.3579], ["Si", 0.887, 0.1178, 0.3614], ["Ge", 0.6283, 0.8844, 0.3684], ["Si", 0.8729, 0.6192, 0.3762], ["Si", 0.004, 0.2482, 0.3224], ["Ge", 0.2597, 0.0095, 0.3271], ["Si", 0.9996, 0.7424, 0.3282], ["Ge", 0.2401, 0.4941, 0.3206], ["Si", 0.4978, 0.2436, 0.3231], ["Ge", 0.7501, 0.9995, 0.3223], ["Si", 0.5085, 0.7602, 0.3216], ["Ge", 0.7604, 0.5093, 0.324], ["Si", 0.1236, 0.1264, 0.2823], ["Si", 0.3764, 0.3736, 0.2823], ["Si", 0.1236, 0.6264, 0.2823], ["Si", 0.3764, 0.8736, 0.2823], ["Si", 0.6236, 0.1264, 0.2823], ["Si", 0.8764, 0.3736, 0.2823], ["Si", 0.6236, 0.6264, 0.2823], ["Si", 0.8764, 0.8736, 0.2823], ["Si", 0.9986, 0.0014, 0.2428], ["Si", 0.2514, 0.2486, 0.2428], ["Si", 0.9986, 0.5014, 0.2428], ["Si", 0.2514, 0.7486, 0.2428], ["Si", 0.4986, 0.0014, 0.2428], ["Si", 0.7514, 0.2486, 0.2428], ["Si", 0.4986, 0.5014, 0.2428], ["Si", 0.7514, 0.7486, 0.2428], ["Ge", 0.1236, 0.3736, 0.2025], ["Si", 0.3764, 0.1264, 0.2025], ["Ge", 0.1236, 0.8736, 0.2025], ["Si", 0.3764, 0.6264, 0.2025], ["Ge", 0.6236, 0.3736, 0.2025], ["Si", 0.8764, 0.1264, 0.2025], ["Ge", 0.6236, 0.8736, 0.2025], ["Si", 0.8764, 0.6264, 0.2025], ["Si", 0.9986, 0.2486, 0.1613], ["Ge", 0.2514, 0.0014, 0.1613], ["Si", 0.9986, 0.7486, 0.1613], ["Ge", 0.2514, 0.5014, 0.1613], ["Si", 0.4986, 0.2486, 0.1613], ["Ge", 0.7514, 0.0014, 0.1613], ["Si", 0.4986, 0.7486, 0.1613], ["Ge", 0.7514, 0.5014, 0.1613], ["Si", 0.1236, 0.1264, 0.121], ["Si", 0.3764, 0.3736, 0.121], ["Si", 0.1236, 0.6264, 0.121], ["Si", 0.3764, 0.8736, 0.121], ["Si", 0.6236, 0.1264, 0.121], ["Si", 0.8764, 0.3736, 0.121], ["Si", 0.6236, 0.6264, 0.121], ["Si", 0.8764, 0.8736, 0.121], ["Si", 0.9972, 0.0082, 0.08], ["Si", 0.2533, 0.2454, 0.0835], ["Si", 0.997, 0.5058, 0.0814], ["Si", 0.2452, 0.7566, 0.0795], ["Si", 0.5011, 0.9968, 0.0813], ["Si", 0.7538, 0.2482, 0.082], ["Si", 0.4948, 0.5093, 0.0814], ["Si", 0.7548, 0.7445, 0.0841], ["Ge", 0.1256, 0.3749, 0.0455], ["Si", 0.3798, 0.1264, 0.0428], ["Ge", 0.1323, 0.8974, 0.0381], ["Si", 0.3873, 0.6508, 0.0393], ["Ge", 0.634, 0.3832, 0.0452], ["Si", 0.8866, 0.1488, 0.0382], ["Ge", 0.6301, 0.863, 0.0444], ["Si", 0.8879, 0.6444, 0.041], ["Si", 0.0358, 0.2527, 0.9963], ["Ge", 0.243, 0.0599, 0.9881], ["Si", 0.9862, 0.7901, 0.9988], ["Ge", 0.2758, 0.49, 0.011], ["Si", 0.4904, 0.2759, 0.0097], ["Ge", 0.769, 0.9901, 0.0082], ["Si", 0.5394, 0.738, 0.9952], ["Ge", 0.7334, 0.5371, 0.0067], ["O", 0.5194, 0.3414, 0.582], ["O", 0.0453, 0.9094, 0.6071], ["O", 0.6518, 0.0265, 0.975], ["N", 0.5267, 0.0242, 0.9086], ["O", 0.5703, 0.2394, 0.7249], ["Si", 0.7702, 0.9423, 0.5641], ["O", 0.683, 0.1534, 0.6646], ["O", 0.4811, 0.9693, 0.5401], ["N", 0.7085, 0.9797, 0.608], ["N", 0.1463, 0.3949, 0.7926], ["O", 0.6685, 0.738, 0.6147], ["O", 0.7624, 0.7877, 0.7451], ["O", 0.4515, 0.7148, 0.7383], ["N", 0.4277, 0.6435, 0.484], ["N", 0.3728, 0.3703, 0.9927], ["N", 0.022, 0.5323, 0.9091], ["N", 0.0745, 0.5866, 0.7375], ["O", 0.8475, 0.5954, 0.6169], ["O", 0.8569, 0.3404, 0.4218], ["Si", 0.2658, 0.7243, 0.6673], ["N", 0.8711, 0.8756, 0.4247], ["Si", 0.2952, 0.3901, 0.7893], ["O", 0.7031, 0.9686, 0.5229], ["O", 0.5622, 0.5647, 0.424], ["O", 0.5037, 0.7808, 0.8853], ["O", 0.7268, 0.4337, 0.8274], ["Si", 0.0298, 0.667, 0.6981], ["Si", 0.3739, 0.0067, 0.5694], ["Si", 0.4986, 0.3487, 0.7457], ["Si", 0.6144, 0.5093, 0.808], ["O", 0.8774, 0.0324, 0.9066], ["N", 0.5129, 0.5183, 0.6317], ["O", 0.4992, 0.8253, 0.9585], ["O", 0.5401, 0.8605, 0.6571], ["O", 0.234, 0.3019, 0.4513], ["Si", 0.3953, 0.5818, 0.7301], ["Si", 0.6766, 0.8604, 0.6412], ["Si", 0.5512, 0.1771, 0.6829], ["O", 0.4616, 0.0627, 0.6864], ["O", 0.6684, 0.155, 0.4222], ["Al", 0.1977, 0.7976, 0.8068], ["O", 0.1697, 0.7519, 0.9033], ["O", 0.531, 0.5907, 0.838], ["O", 0.3053, 0.9504, 0.8811], ["O", 0.1224, 0.7123, 0.664], ["O", 0.8845, 0.0434, 0.8188], ["N", 0.6972, 0.6252, 0.6903], ["O", 0.5408, 0.0052, 0.463], ["O", 0.9073, 0.1181, 0.6373], ["N", 0.3247, 0.8584, 0.6858], ["O", 0.3435, 0.7642, 0.829], ["Si", 0.374, 0.2847, 0.9501], ["Si", 0.1825, 0.168, 0.5381], ["O", 0.3371, 0.1557, 0.5527], ["N", 0.4236, 0.5706, 0.5617], ["Si", 0.0379, 0.6761, 0.9176], ["O", 0.9333, 0.2788, 0.9023], ["O", 0.9378, 0.3243, 0.8189], ["O", 0.3436, 0.3822, 0.8346], ["O", 0.0718, 0.1528, 0.7842], ["O", 0.575, 0.1736, 0.5181], ["Si", 0.7941, 0.3016, 0.8206], ["O", 0.5701, 0.8167, 0.8131], ["N", 0.6285, 0.6244, 0.9818], ["O", 0.3478, 0.1783, 0.872], ["O", 0.0418, 0.441, 0.4584], ["Si", 0.7357, 0.6435, 0.7403], ["Si", 0.5343, 0.9467, 0.7946], ["O", 0.3678, 0.3714, 0.9123], ["Si", 0.3711, 0.5698, 0.6079], ["O", 0.0589, 0.8367, 0.531], ["N", 0.7766, 0.9222, 0.6759], ["O", 0.8395, 0.5455, 0.7518], ["O", 0.7116, 0.4288, 0.6586], ["O", 0.3122, 0.43, 0.617], ["N", 0.4985, 0.4725, 0.7141], ["O", 0.3089, 0.6049, 0.6923], ["O", 0.7243, 0.1941, 0.9293], ["Si", 0.2388, 0.8728, 0.913], ["O", 0.4412, 0.9407, 0.7575], ["Si", 0.2721, 0.6669, 0.4758], ["Si", 0.5226, 0.6886, 0.4469], ["Al", 0.0048, 0.0654, 0.6021], ["O", 0.2797, 0.1711, 0.95], ["O", 0.4696, 0.0264, 0.8293], ["Al", 0.129, 0.5615, 0.7854], ["O", 0.2374, 0.8037, 0.7566], ["O", 0.6982, 0.5765, 0.5588], ["O", 0.1677, 0.0489, 0.5083], ["Si", 0.424, 0.947, 0.6601], ["Si", 0.8311, 0.1767, 0.8969], ["O", 0.6373, 0.6061, 0.7732], ["N", 0.235, 0.53, 0.4995], ["Si", 0.185, 0.9031, 0.52], ["O", 0.7596, 0.2101, 0.8571], ["Si", 0.853, 0.8939, 0.9219], ["N", 0.9717, 0.336, 0.7382], ["O", 0.7595, 0.2172, 0.7824], ["O", 0.1541, 0.3294, 0.8857], ["O", 0.9395, 0.7876, 0.9054], ["Si", 0.4168, 0.0505, 0.8723], ["O", 0.9635, 0.7959, 0.7076], ["O", 0.4699, 0.2681, 0.655], ["O", 0.9077, 0.0083, 0.5604], ["O", 0.2347, 0.9251, 0.9559], ["O", 0.3621, 0.3017, 0.7576], ["Si", 0.8099, 0.5464, 0.6607], ["Si", 0.0051, 0.0208, 0.7896], ["Si", 0.7686, 0.6736, 0.5862], ["O", 0.4356, 0.3881, 0.5088], ["O", 0.6574, 0.7531, 0.4502], ["Si", 0.5971, 0.5134, 0.6768], ["Al", 0.4671, 0.2653, 0.538], ["Si", 0.4475, 0.3714, 0.6243], ["O", 0.6575, 0.0096, 0.7803], ["O", 0.4285, 0.7794, 0.4218], ["Si", 0.4806, 0.7322, 0.8398], ["N", 0.8935, 0.0012, 0.7495], ["O", 0.119, 0.6689, 0.8199], ["Si", 0.7803, 0.0553, 0.6478], ["Si", 0.1664, 0.3973, 0.4815], ["O", 0.2644, 0.9158, 0.5598], ["O", 0.223, 0.6592, 0.431], ["N", 0.5136, 0.2256, 0.9624], ["O", 0.8806, 0.888, 0.9734], ["O", 0.0985, 0.9252, 0.8074], ["Si", 0.362, 0.8355, 0.7362], ["Si", 0.5643, 0.87, 0.917], ["O", 0.3162, 0.6951, 0.6229], ["N", 0.8391, 0.7959, 0.5655], ["Si", 0.3878, 0.5253, 0.5155], ["O", 0.0468, 0.7044, 0.9661], ["O", 0.242, 0.8073, 0.4895], ["O", 0.5458, 0.3939, 0.7877], ["Si", 0.6034, 0.1204, 0.9415], ["O", 0.0897, 0.1162, 0.9903], ["Si", 0.9577, 0.482, 0.729], ["Si", 0.9765, 0.865, 0.5685], ["Si", 0.0379, 0.3831, 0.9115], ["O", 0.1121, 0.1524, 0.5784], ["Si", 0.0307, 0.2973, 0.7814], ["Si", 0.7899, 0.0707, 0.7819], ["Si", 0.5768, 0.0312, 0.5089], ["Al", 0.5715, 0.5097, 0.5777], ["O", 0.7117, 0.8569, 0.9177], ["O", 0.05, 0.3444, 0.9599], ["O", 0.3925, 0.3983, 0.41], ["N", 0.9436, 0.5421, 0.6821], ["O", 0.3263, 0.5306, 0.7701], ["O", 0.3934, 0.0035, 0.6159], ["Si", 0.8505, 0.8808, 0.7202], ["O", 0.1555, 0.2996, 0.5189], ["Si", 0.2954, 0.3175, 0.874]]}, "structure_after_r2scan": {"lattice_angstrom": [[10.99, 0.0, 0.0], [0.0, 10.99, 0.0], [0.0, 0.0, 34.069]], "sites_fractional": [["Si", 0.9638, 0.9495, 0.3973], ["Si", 0.2799, 0.2955, 0.4034], ["Si", 0.961, 0.4371, 0.4124], ["Si", 0.2959, 0.732, 0.3954], ["Si", 0.553, 0.0452, 0.4125], ["Si", 0.7578, 0.2396, 0.3959], ["Si", 0.492, 0.4822, 0.3886], ["Si", 0.752, 0.7743, 0.4121], ["Ge", 0.1144, 0.3686, 0.3653], ["Si", 0.3873, 0.1323, 0.3723], ["Ge", 0.1435, 0.8671, 0.3679], ["Si", 0.3844, 0.6147, 0.3491], ["Ge", 0.6339, 0.363, 0.357], ["Si", 0.885, 0.1134, 0.3602], ["Ge", 0.624, 0.8817, 0.3676], ["Si", 0.8676, 0.6158, 0.3765], ["Si", 0.001, 0.2455, 0.3214], ["Ge", 0.258, 0.0077, 0.3263], ["Si", 0.9976, 0.7401, 0.3283], ["Ge", 0.2375, 0.4918, 0.3196], ["Si", 0.4953, 0.243, 0.3221], ["Ge", 0.7475, 0.9966, 0.3215], ["Si", 0.5076, 0.7597, 0.3206], ["Ge", 0.759, 0.5079, 0.3235], ["Si", 0.1236, 0.1264, 0.2823], ["Si", 0.3764, 0.3736, 0.2823], ["Si", 0.1236, 0.6264, 0.2823], ["Si", 0.3764, 0.8736, 0.2823], ["Si", 0.6236, 0.1264, 0.2823], ["Si", 0.8764, 0.3736, 0.2823], ["Si", 0.6236, 0.6264, 0.2823], ["Si", 0.8764, 0.8736, 0.2823], ["Si", 0.9986, 0.0014, 0.2428], ["Si", 0.2514, 0.2486, 0.2428], ["Si", 0.9986, 0.5014, 0.2428], ["Si", 0.2514, 0.7486, 0.2428], ["Si", 0.4986, 0.0014, 0.2428], ["Si", 0.7514, 0.2486, 0.2428], ["Si", 0.4986, 0.5014, 0.2428], ["Si", 0.7514, 0.7486, 0.2428], ["Ge", 0.1236, 0.3736, 0.2025], ["Si", 0.3764, 0.1264, 0.2025], ["Ge", 0.1236, 0.8736, 0.2025], ["Si", 0.3764, 0.6264, 0.2025], ["Ge", 0.6236, 0.3736, 0.2025], ["Si", 0.8764, 0.1264, 0.2025], ["Ge", 0.6236, 0.8736, 0.2025], ["Si", 0.8764, 0.6264, 0.2025], ["Si", 0.9986, 0.2486, 0.1613], ["Ge", 0.2514, 0.0014, 0.1613], ["Si", 0.9986, 0.7486, 0.1613], ["Ge", 0.2514, 0.5014, 0.1613], ["Si", 0.4986, 0.2486, 0.1613], ["Ge", 0.7514, 0.0014, 0.1613], ["Si", 0.4986, 0.7486, 0.1613], ["Ge", 0.7514, 0.5014, 0.1613], ["Si", 0.1236, 0.1264, 0.121], ["Si", 0.3764, 0.3736, 0.121], ["Si", 0.1236, 0.6264, 0.121], ["Si", 0.3764, 0.8736, 0.121], ["Si", 0.6236, 0.1264, 0.121], ["Si", 0.8764, 0.3736, 0.121], ["Si", 0.6236, 0.6264, 0.121], ["Si", 0.8764, 0.8736, 0.121], ["Si", 0.9969, 0.0069, 0.0795], ["Si", 0.2524, 0.2463, 0.0826], ["Si", 0.9968, 0.5049, 0.0815], ["Si", 0.245, 0.7551, 0.079], ["Si", 0.4988, 0.9982, 0.0811], ["Si", 0.7517, 0.2481, 0.0815], ["Si", 0.4959, 0.507, 0.0808], ["Si", 0.7508, 0.747, 0.0835], ["Ge", 0.118, 0.3706, 0.0437], ["Si", 0.3771, 0.1253, 0.0415], ["Ge", 0.1264, 0.8911, 0.0364], ["Si", 0.3841, 0.6451, 0.0384], ["Ge", 0.628, 0.3755, 0.0429], ["Si", 0.8805, 0.1438, 0.0373], ["Ge", 0.6213, 0.861, 0.043], ["Si", 0.8836, 0.6418, 0.0412], ["Si", 0.027, 0.2457, 0.9951], ["Ge", 0.2314, 0.049, 0.9886], ["Si", 0.9774, 0.7832, 0.9973], ["Ge", 0.2746, 0.481, 0.0116], ["Si", 0.4843, 0.2713, 0.0064], ["Ge", 0.7592, 0.9875, 0.0069], ["Si", 0.5329, 0.7327, 0.9934], ["Ge", 0.7247, 0.5391, 0.0092], ["O", 0.5007, 0.3253, 0.5788], ["O", 0.0249, 0.8918, 0.5993], ["O", 0.6426, 0.0175, 0.9728], ["N", 0.515, 0.0113, 0.9057], ["O", 0.5545, 0.2234, 0.7192], ["Si", 0.7479, 0.9246, 0.5582], ["O", 0.6589, 0.1388, 0.6564], ["O", 0.4578, 0.9571, 0.5346], ["N", 0.6872, 0.9605, 0.6021], ["N", 0.1304, 0.3748, 0.7864], ["O", 0.6495, 0.7203, 0.6085], ["O", 0.7389, 0.7723, 0.7401], ["O", 0.4337, 0.6976, 0.7329], ["N", 0.4171, 0.6361, 0.4809], ["N", 0.3668, 0.3647, 0.9892], ["N", 0.0083, 0.5217, 0.9075], ["N", 0.0553, 0.5692, 0.7327], ["O", 0.8315, 0.5833, 0.6123], ["O", 0.8499, 0.3357, 0.4191], ["Si", 0.2456, 0.7075, 0.6633], ["N", 0.8665, 0.871, 0.4224], ["Si", 0.2788, 0.3694, 0.7849], ["O", 0.6801, 0.9515, 0.5172], ["O", 0.558, 0.5628, 0.4222], ["O", 0.4955, 0.7675, 0.8815], ["O", 0.7093, 0.4169, 0.823], ["Si", 0.0086, 0.6507, 0.6938], ["Si", 0.3524, 0.9938, 0.5648], ["Si", 0.4824, 0.3307, 0.7412], ["Si", 0.5967, 0.4929, 0.8039], ["O", 0.8662, 0.0215, 0.9046], ["N", 0.4917, 0.5023, 0.6279], ["O", 0.4883, 0.813, 0.9555], ["O", 0.5152, 0.8401, 0.6491], ["O", 0.2245, 0.2967, 0.448], ["Si", 0.3769, 0.5642, 0.7254], ["Si", 0.654, 0.8424, 0.6355], ["Si", 0.5307, 0.1607, 0.6775], ["O", 0.4462, 0.0429, 0.6817], ["O", 0.6615, 0.1493, 0.4196], ["Al", 0.1801, 0.7786, 0.8026], ["O", 0.1558, 0.7404, 0.9014], ["O", 0.5139, 0.5751, 0.834], ["O", 0.2947, 0.9327, 0.8791], ["O", 0.1024, 0.6969, 0.6602], ["O", 0.8642, 0.0231, 0.8139], ["N", 0.6778, 0.6092, 0.6853], ["O", 0.5232, 0.9995, 0.4579], ["O", 0.8845, 0.099, 0.6311], ["N", 0.3046, 0.842, 0.6816], ["O", 0.3276, 0.7503, 0.8255], ["Si", 0.3614, 0.2732, 0.9478], ["Si", 0.164, 0.1563, 0.5329], ["O", 0.3175, 0.1438, 0.5483], ["N", 0.4109, 0.5594, 0.5583], ["Si", 0.0257, 0.6653, 0.9164], ["O", 0.9199, 0.269, 0.9005], ["O", 0.9215, 0.3087, 0.8137], ["O", 0.327, 0.3605, 0.8303], ["O", 0.0495, 0.1341, 0.7785], ["O", 0.5565, 0.1612, 0.5146], ["Si", 0.7784, 0.2852, 0.8168], ["O", 0.5526, 0.8004, 0.8085], ["N", 0.6282, 0.6239, 0.9806], ["O", 0.3296, 0.1605, 0.8695], ["O", 0.0308, 0.4361, 0.4557], ["Si", 0.7153, 0.6277, 0.7356], ["Si", 0.5146, 0.9307, 0.7908], ["O", 0.3547, 0.3547, 0.9087], ["Si", 0.3531, 0.5562, 0.6037], ["O", 0.0389, 0.8271, 0.5228], ["N", 0.7507, 0.9062, 0.6706], ["O", 0.8199, 0.5304, 0.7465], ["O", 0.6925, 0.415, 0.6522], ["O", 0.2919, 0.4165, 0.6115], ["N", 0.4802, 0.4545, 0.7094], ["O", 0.2907, 0.5873, 0.6875], ["O", 0.7107, 0.1829, 0.926], ["Si", 0.224, 0.8614, 0.9116], ["O", 0.4195, 0.9237, 0.7542], ["Si", 0.2619, 0.6579, 0.4719], ["Si", 0.5156, 0.6855, 0.4453], ["Al", 0.9831, 0.0479, 0.5962], ["O", 0.2671, 0.1602, 0.9497], ["O", 0.4544, 0.011, 0.8263], ["Al", 0.1171, 0.5421, 0.7797], ["O", 0.2193, 0.7814, 0.7523], ["O", 0.6827, 0.5551, 0.5544], ["O", 0.1523, 0.0398, 0.5018], ["Si", 0.4027, 0.9297, 0.6553], ["Si", 0.8193, 0.1655, 0.8944], ["O", 0.6176, 0.5882, 0.7685], ["N", 0.2249, 0.5218, 0.4956], ["Si", 0.1667, 0.8938, 0.5138], ["O", 0.7494, 0.1959, 0.8541], ["Si", 0.8415, 0.8835, 0.9206], ["N", 0.9513, 0.3192, 0.733], ["O", 0.7399, 0.2001, 0.7792], ["O", 0.1397, 0.3182, 0.8829], ["O", 0.9262, 0.7758, 0.9043], ["Si", 0.403, 0.035, 0.8696], ["O", 0.9379, 0.7784, 0.7016], ["O", 0.4439, 0.2511, 0.6509], ["O", 0.8846, 0.9924, 0.554], ["O", 0.2181, 0.9178, 0.9536], ["O", 0.347, 0.2818, 0.7531], ["Si", 0.7911, 0.5321, 0.6558], ["Si", 0.9842, 0.0017, 0.7845], ["Si", 0.7516, 0.6566, 0.5808], ["O", 0.4239, 0.3786, 0.5053], ["O", 0.6505, 0.7506, 0.4487], ["Si", 0.5784, 0.497, 0.6722], ["Al", 0.4494, 0.2537, 0.5343], ["Si", 0.4252, 0.3563, 0.6205], ["O", 0.6356, 0.9951, 0.7751], ["O", 0.4217, 0.7754, 0.4196], ["Si", 0.4648, 0.7175, 0.8363], ["N", 0.8712, 0.9838, 0.7443], ["O", 0.1064, 0.6472, 0.815], ["Si", 0.7571, 0.0379, 0.6419], ["Si", 0.1549, 0.3903, 0.4783], ["O", 0.2415, 0.9053, 0.5545], ["O", 0.2175, 0.6484, 0.4267], ["N", 0.5019, 0.2144, 0.9597], ["O", 0.8722, 0.8804, 0.9721], ["O", 0.0788, 0.9056, 0.8015], ["Si", 0.3431, 0.8179, 0.7321], ["Si", 0.5529, 0.8569, 0.9138], ["O", 0.2939, 0.68, 0.6183], ["N", 0.8188, 0.7786, 0.5585], ["Si", 0.3772, 0.5164, 0.5121], ["O", 0.0373, 0.697, 0.9647], ["O", 0.2289, 0.7992, 0.4839], ["O", 0.5283, 0.3777, 0.7832], ["Si", 0.591, 0.1086, 0.9387], ["O", 0.078, 0.1083, 0.9892], ["Si", 0.9385, 0.4651, 0.7243], ["Si", 0.9552, 0.8503, 0.5605], ["Si", 0.0257, 0.3722, 0.9096], ["O", 0.0886, 0.1362, 0.572], ["Si", 0.0125, 0.2797, 0.7759], ["Si", 0.7692, 0.0533, 0.7775], ["Si", 0.556, 0.0196, 0.5043], ["Al", 0.5557, 0.4922, 0.5746], ["O", 0.7005, 0.8461, 0.9162], ["O", 0.0415, 0.3332, 0.9578], ["O", 0.3853, 0.3988, 0.4079], ["N", 0.924, 0.5252, 0.6773], ["O", 0.3077, 0.5117, 0.7652], ["O", 0.3694, 0.9892, 0.6114], ["Si", 0.8264, 0.8648, 0.715], ["O", 0.1412, 0.2903, 0.5148], ["Si", 0.2803, 0.3009, 0.8709]]}, "definitions": "The barrier for holes is the channel's valence edge less the insulator's, and that for electrons is the insulator's conduction edge less the channel's. By our own rule, the glass's valence edge passes over one filled level for every 20 anions, which in oxides usually puts it 0.2 to 0.7 eV under the highest, and with nitrogen can put it further. Its conduction edge passes over up to as many empty levels that are spread over fewer than ten atoms.", "notes_on_the_results": {"why_null": "Most of this design's stacks have no gap, so charge can cross their interfaces and pin the line-up. The mean barriers are left null, as are those of each stack with no gap."}, "run_times": ["r²SCAN and HSE06 on the channel's crystal in our DFT code (8 atoms): 120 s on 16 vCPUs (Intel Xeon).", "melt, quench and vibrations of the glass with PET-MAD, 6 runs (119 atoms): 1,418 to 2,712 s each on 4 vCPUs (AMD EPYC, Intel Xeon).", "r²SCAN relaxation of the glass in our DFT code, 6 runs (119 atoms): 96 to 355 s each on 16 vCPUs (AMD EPYC, Intel Xeon).", "levels of the glass in our DFT code, once with HSE06 and twice with dielectric-dependent PBE0, 6 runs (119 atoms): 161 to 348 s each on 16 vCPUs (AMD EPYC, Intel Xeon).", "melt and quench of the insulator on the channel with PET-MAD, 10 runs (241 atoms): 651 to 1,617 s each on 16 vCPUs (AMD EPYC, Intel Xeon).", "r²SCAN relaxation of the stack in our DFT code, 10 runs (241 atoms): 133 to 693 s each on 16 vCPUs (Intel Xeon)."]}